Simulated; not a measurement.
{"formula": "K2Mg5Sn3", "space_group": "I4/mmm", "property": "band gap", "method": {"name": "HSE06, without phonons or spin–orbit coupling, but for the values that name the coupling", "program": "dft", "known_error": "In our tests HSE06 closed several narrow gaps, of up to 0.3 eV, and an optical one of 0.75 eV. A zero can also be false where the real crystal has a lower symmetry."}, "structure": {"cell": {"a": 4.965, "c": 23.402}, "sites": [["K", "4e", 0, 0, 0.3012], ["Mg", "2a", 0, 0, 0], ["Mg", "8g", 0, 0.5, 0.0798], ["Sn", "2b", 0, 0, 0.5], ["Sn", "4e", 0, 0, 0.1411]], "relaxed_in": "r²SCAN", "starting_structure": "a calculated one from the Materials Project"}, "values": {"band_gap_eV": 0.0, "band_gap_with_spin_orbit_eV": 0.0}, "ground_state": {"method": "r²SCAN", "program": "dft", "energy_above_hull_meV_per_atom": 0, "band_gap_eV": 0.0, "band_gap_with_spin_orbit_eV": 0.0, "magnetic_order": "none"}, "notes_on_the_results": {"notes": ["The valence and conduction bands overlap, by at least 0.10 eV.", "When HSE06 is made self-consistent with spin–orbit coupling, any gap is still under 0.05 eV."]}, "run_times": {"this_property": ["HSE06 single point with band energies (10 atoms, 64 k-points, bands at 9 k-points): 3.0 min on 16 vCPUs (AMD EPYC).", "HSE06+SOC single point with band energies (10 atoms, 64 k-points, bands at 3 k-points): 5.9 min on 32 vCPUs (AMD EPYC).", "Together these used 3.9 vCPU-hours."]}}